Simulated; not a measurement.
{"formula": "La5RuTe4", "space_group": "I4/m", "property": "electric field gradients and quadrupole couplings", "method": {"name": "r²SCAN+rVV10", "program": "dft", "known_error": "In our tests on 74 crystals, 83 quadrupole couplings of various elements lay typically 10% from the measured ones, and within 25% four times in five, though small ones can be far off."}, "notes": ["The gradients are for atoms at rest. Vzz is the tensor's principal value of largest size. A coupling is the size of eQVzz/h, for the isotope's tabulated quadrupole moment Q (Stone, IAEA, INDC(NDS)-0833, 2021). A site's number counts its element's sites in the structure's order.", "Spin–orbit coupling is left out, which can move the gradients at and beside Te. In our tests it moved some heavy elements' by next to nothing, and Bi's in Bi₂Se₃ by over half."], "caution": "Some of these results are doubtful; see the notes after them.", "values": {"sites": {"La1": {"Vzz_1e21_V_per_m2": -16.6, "asymmetry": 0.0, "Vzz_axis": "along c (towards a neighbouring Ru)", "isotope": "139La", "quadrupole_coupling_size_MHz": 82.7, "highest_NQR_line_MHz": 17.7}, "La2": {"Vzz_1e21_V_per_m2": 5.04, "asymmetry": 0.79, "Vzz_axis": "at right angles to c (towards a neighbouring Ru)", "isotope": "139La", "quadrupole_coupling_size_MHz": 25.1, "highest_NQR_line_MHz": 5.02}, "Ru": {"Vzz_1e21_V_per_m2": -31.9, "asymmetry": 0.0, "isotope": "101Ru", "quadrupole_coupling_size_MHz": 354, "highest_NQR_line_MHz": 106}, "Te": {"Vzz_1e21_V_per_m2": -5.72, "asymmetry": 0.57}}}, "structure": {"cell": {"a": 10.043, "c": 6.532}, "sites": [["La", "2a", 0, 0, 0], ["La", "8h", 0.2419, 0.4099, 0], ["Ru", "2b", 0, 0, 0.5], ["Te", "8h", 0.088, 0.6923, 0]], "relaxed_in": "r²SCAN+rVV10", "starting_structure": "a calculated one from the Alexandria database"}, "ground_state": {"method": "r²SCAN+rVV10", "program": "dft", "energy_above_hull_meV_per_atom": 15, "magnetic_order": "none"}, "notes_on_the_results": {"notes": ["At Ru and Te, a coarser mesh of k-points may change the gradient by up to a quarter, or by 0.04 × 10²¹ V/m² where it is small."]}, "run_times": {"this_property": ["r²SCAN+rVV10 single point with electric field gradients, 2 runs (10 atoms): 23 s (640 k-points) and 32 s (1,215 k-points) on 16 vCPUs (AMD EPYC)."]}}